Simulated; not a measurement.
{"formula": "Mn5V4O12", "space_group": "C2/c", "property": "band gap", "method": {"name": "HSE06, without phonons or spin–orbit coupling", "program": "dft", "known_error": "In our tests on 44 magnetic insulators of 3d metals, HSE06 missed the measured gap, mostly an edge of absorption, by 0.7 eV on average, and was usually too wide."}, "notes": ["HSE06 can hold up moments and open a false gap in a compound that is really a metal, as many with one d electron or a mixed valence are.", "Coordinates of k are in the reciprocal axes of the conventional cell.", "The remaining notes are on the crystal's structure and ground state.", "r²SCAN+U can choose the wrong magnetic order, or give one to a crystal that really has none."], "values": {"band_gap_eV": 1.95, "gap_type": "direct", "valence_top_at": "zone-boundary point k = (0, 1, 0)", "conduction_bottom_at": "zone-boundary point k = (0, 1, 0)", "least_direct_gap_eV": 1.95, "sizes_of_the_largest_moments_within_atomic_spheres_μB": {"Mn": 4.03, "V": 1.55}}, "structure": {"cell": {"a": 8.459, "b": 8.835, "c": 13.245, "beta": 109.04}, "sites": [["Mn", "4e", 0, 0.8827, 0.25], ["Mn", "8f", 0.1649, 0.497, 0.3337], ["Mn", "8f", 0.1625, 0.3801, 0.583], ["V", "4a", 0, 0, 0], ["V", "4c", 0.25, 0.25, 0], ["V", "8f", 0.0842, 0.2457, 0.1666], ["O", "8f", 0.0088, 0.2277, 0.0056], ["O", "8f", 0.0726, 0.4796, 0.1774], ["O", "8f", 0.1011, 0.0133, 0.1587], ["O", "8f", 0.1478, 0.2475, 0.325], ["O", "8f", 0.1872, 0.2492, 0.8424], ["O", "8f", 0.2529, 0.0201, 0.012]], "relaxed_in": "r²SCAN+U (U = 1.7 eV on Mn and 1 eV on V)", "starting_structure": "a calculated one from the Materials Project"}, "ground_state": {"method": "r²SCAN+U", "program": "dft", "energy_above_hull_meV_per_atom": 10, "band_gap_eV": 0.66, "magnetic_order": "ferrimagnetic"}, "notes_on_the_results": {"notes": ["Both edges belong to the minority spin.", "The conduction bands are as low at a point near k = (0, 0.67, 0), to within 0.01 eV."]}, "run_times": {"this_property": ["HSE06 single point with band energies (42 atoms, 18 k-points, bands at 7 k-points, spin-polarised): 1.8 min on 32 vCPUs (AMD EPYC)."]}}